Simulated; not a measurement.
{"formula": "HfZrGe2", "space_group": "R-3m", "property": "optical response and colour of a metal", "method": {"name": "r²SCAN", "program": "dft", "known_error": "In our tests on 21 metals, its reflectance near 633 nm missed the measured one by 4 percentage points in the median, but by 19 to 28 in copper, TiN and AuAl₂, and in an earlier test by 38 in VN."}, "notes": ["The spectrum is that of independent particles, without local fields or spin–orbit coupling. The free electrons' damping isn't calculated, but taken as 0.1 eV. The transitions between bands are smeared by 0.1 eV, and their lifetimes, which would smooth peaks and dips, are left out.", "A reflectance is a flat surface's at normal incidence, and the colour is that of its mirror reflection in daylight. They and ε are means over polarisations. The film is free-standing and has that mean ε, and the sunlight is AM1.5G. The sphere is far smaller than the wavelength, and a value for a range is a mean over photon energy.", "The lowest plasmon is taken as the first energy at which ε₁ rises through zero with an ε₂ under 2, or under 5 if that zero is sharp. The strongest peak of energy loss can lie far higher. Over 8 eV ε₁ often grazes zero, so the plasmon can be many eV wide, and another zero could have counted. Its energy hasn't been tested against measurement."], "structure": {"cell": {"a": 3.851, "c": 18.838}, "sites": [["Hf", "3a", 0, 0, 0], ["Zr", "3b", 0, 0, 0.5], ["Ge", "6c", 0, 0, 0.251]], "relaxed_in": "r²SCAN", "starting_structure": "a calculated one from the Alexandria database"}, "values": {"unscreened_plasma_energy_of_free_electrons_eV": 2.9, "polarisation_of_plasmon_and_onset": "none, as they are those of the mean ε", "lowest_plasmon_eV": 17.94, "interband_onset_eV": null, "reflectance_percent": {"450 nm": 46, "550 nm": 51, "633 nm": 50, "650 nm": 51}, "permittivity_at_633_nm": {"ε1": 6.0, "ε2": 21}, "interband_ε2": {"0.5 eV": 44, "0.75 eV": 34, "1 eV": 27, "1.25 eV": 24, "1.5 eV": 22, "2 eV": 21, "3 eV": 15, "5 eV": 11}, "colour_CIELAB": {"L*": 76, "a*": 0, "b*": 4, "C*": 4}, "sunlight_absorbed_by_an_opaque_piece_percent": 48, "daylight_through_a_10_nm_film_percent": 23, "width_of_hyperbolic_range_eV": 0.0, "absorption_of_a_small_sphere_in_water_um2_per_um3": {"400 to 700 nm": 13, "700 to 1350 nm": 5.1}, "mean_interband_ε2_from_800_to_2500_nm": 29}, "ground_state": {"method": "r²SCAN", "program": "dft", "energy_above_hull_meV_per_atom": 27, "magnetic_order": "none"}, "notes_on_the_results": {"notes": ["The mean ε₁ first rises through zero at 0.63 eV, but with an ε₂ of 43 that is too damped to count as a plasmon. The lowest zero that is sharp, or has little loss, is the plasmon at 17.94 eV.", "The mean ε₂ of the transitions between bands is already over 1 at 0.3 eV, the lowest energy that is looked at, so no onset is given. A clear window, in which it stays under 1 just above the plasmon, is looked for only where the plasmon lies under 5 eV.", "The absorption of a small sphere of it in water has no strong, clear peak between 0.5 and 5 eV, but rises to 46 μm² per μm³ by 5 eV. The sphere's plasmon needs ε₁ near −3.5 and a small ε₂.", "The remaining notes are on the crystal's structure and ground state.", "Another structure of this formula, one from Alexandria in space group Pmc2_1, lies 12 meV per atom below the crystal."]}, "run_times": {"this_property": ["r²SCAN single point with independent-particle optics (4 atoms, 864 k-points, 68 bands, k·p interpolation between the k-points): 48 s on 4 vCPUs (Intel Xeon)."]}}